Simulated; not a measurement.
{"formula": "Ba2ZnBiP", "space_group": "P2_1/m", "property": "lattice thermal conductivity", "of": {"temperature_K": 600}, "method": {"name": "the phonons' Boltzmann equation with three-phonon, four-phonon and isotope scattering, and wave-like tunnelling between branches, on forces from r²SCAN+rVV10", "program": "The DFT code, phono3py 4.13 and FourPhonon 1.3, with our own scripts for the force constants", "known_error": "In our tests near 300 K, some in PBEsol, crystals that were too anharmonic for this method or had imaginary modes came out at 0.3 to 4 times the measured value."}, "notes": ["Bi and P are ordered here on sites with like surroundings, over which a real sample may mix them at random. The conductivity is the ordered model's. Scattering by disorder is left out, so the disordered alloy's may be several times lower, above all where it mixes unlike masses.", "An element's sites are numbered in the order in which the structure lists them.", "Wavevectors q are in the reciprocal axes of the conventional cell.", "The vibrations are calculated without spin–orbit coupling, which can shift them with such heavy atoms.", "The remaining notes are on the crystal's structure and ground state.", "Without spin–orbit coupling, the gap in r²SCAN+rVV10 of a compound of Pb, Bi or Po can be far wider than the real one, as it is in PbTe and Bi₂Te₃.", "With spin–orbit coupling a gap in r²SCAN+rVV10 is usually too narrow, so it needn't be nearer the real one than the gap without."], "caution": "Some of these results are doubtful; see the notes after them.", "values": {"conductivity_W_per_m_K": null}, "structure": {"cell": {"a": 7.794, "b": 4.65, "c": 9.96, "beta": 106.88}, "sites": [["Ba", "2e", 0.1984, 0.25, 0.3939], ["Ba", "2e", 0.2322, 0.25, 0.9691], ["Zn", "2e", 0.5236, 0.25, 0.7413], ["Bi", "2e", 0.6783, 0.25, 0.3029], ["P", "2e", 0.8261, 0.25, 0.8261]], "relaxed_in": "r²SCAN+rVV10", "starting_structure": "a calculated one from the Alexandria database"}, "ground_state": {"method": "r²SCAN+rVV10", "program": "dft", "energy_above_hull_meV_per_atom": 5, "magnetic_order": "none"}, "notes_on_the_results": {"notes": ["The conductivity isn't settled, since in displacements as large as thermal motion's at 600 K the cubic forces are 30.6% of the harmonic ones, and we trust force constants of the lattice at rest only up to 30%. Its phonons' widths are on average 4.2% of their frequencies. The fitted force constants give no imaginary phonon.", "The solution itself came to 0.78 W/(m K), as a mean over directions. That and the figures below may be far off, and count as no values. In our tests, crystals that were too anharmonic mostly came out at 0.4 to 0.9 times their measured conductivities, but CuI at 4 times. The force constants were fitted to the forces in 142 randomly displaced supercells, with Born charges found by perturbation theory with r²SCAN.", "By direction, the solution came to 0.50 W/(m K) along a, 1.27 along b and 0.54 along c, and its principal values are 0.47, 0.61 and 1.27. The lowest lies 27° from a.", "The heat capacity is 1.19 MJ/(m³ K). In displacements as large as classical thermal motion's, the cubic forces are 31% of the harmonic ones. The strongest bonds set that figure, which says little of a loosely held atom. Over all the modes, most of which carry little heat, the phonons' widths are on average 4.2% of their frequencies, and would be 2.6% without four-phonon scattering. Four-phonon collisions make 18% of the scattering of those that carry the heat.", "Half of the heat is carried by phonons below 29 cm⁻¹, and nine tenths below 79, in a spectrum that reaches 367 and whose widest gap runs from 228 to 340. Half is carried by free paths of over 12 nm, in modes that hold 1.2% of the heat capacity. Half is carried by phonons that are faster than 1.5 km/s, and half by those that live longer than 7.3 ps. These medians follow whichever modes still carry the heat, so more scattering can raise them. Those figures are of the mean over directions. In the worst one, half of the heat is carried by modes that hold 0.48% of the heat capacity, and the carriers' velocities have a median component that way of 1.0 km/s, and their lifetimes a median of 8.4 ps. In the best, those are 1.1%, 1.3 km/s and 5.5 ps.", "By frequency, in steps of 20 cm⁻¹ from zero, the shares of the heat are 31, 35, 14, 11, 3 and 1%, with 5% above 120. By branch, counted from the lowest at each wavevector, the first 6 carry 22, 23, 23, 3, 3 and 2%, and the other 24 together 23%.", "These are the 8 modes with the largest shares of the heat on this mesh of 945 wavevectors, each with its number of equivalent wavevectors, its frequency, speed and lifetime, and their joint share: branch 3 at q = (0, 1/15, 0), ×2, 17 cm⁻¹, 3.6 km/s, 50 ps, 4.4%; branch 2 at q = (0, 1/15, 1/7), ×4, 13 cm⁻¹, 1.8 km/s, 72 ps, 2.7%; branch 3 at q = (1/9, 1/15, 0), ×4, 22 cm⁻¹, 3.2 km/s, 21 ps, 2.5%; branch 3 at q = (0, 0, 1/7), ×2, 15 cm⁻¹, 3.0 km/s, 41 ps, 2.5%; branch 1 at q = (0, 1/15, 0), ×2, 8 cm⁻¹, 1.8 km/s, 93 ps, 2.0%; branch 2 at q = (1/9, 0, 0), ×2, 8 cm⁻¹, 1.7 km/s, 96 ps, 1.8%; branch 3 at q = (1/9, 0, −1/7), ×2, 16 cm⁻¹, 2.6 km/s, 28 ps, 1.3%; branch 1 at q = (0, 1/15, 1/7), ×4, 11 cm⁻¹, 1.7 km/s, 39 ps, 1.3%. The modes nearest Γ also stand for the longer waves that the mesh misses, so their shares, and those of the lowest frequencies, depend on the mesh. The four-phonon rates are sampled at random, so the lifetime and share of a mode that is scattered mostly that way can be far off.", "It would be 24% higher without four-phonon scattering, the same with one isotope of each element, and 1% lower by relaxation times, which treat every collision as resisting the flow. Tunnelling between modes gives 12% of it, or 0.09 W/(m K), which is left out of the shares of the heat above. Our own correction for the longest sound waves, which phono3py's mesh samples poorly, gives 11% of the conductivity. In grains of 100 nm, whose walls scatter every phonon, it is 0.64 W/(m K), or 82% as much. That includes 0.10 W/(m K) of tunnelling, which was calculated again with the walls' scattering added to the modes' widths. Of the heat in those grains, tunnelling aside, half is carried below 35 cm⁻¹ and nine tenths below 85, and the lowest three branches carry 61%. With tunnelling, the conductivity within such a grain is 0.41 W/(m K) along a, 1.04 along b and 0.44 along c. Tunnelling isn't calculated again for the mean values without four-phonon scattering and with one isotope of each element, but is held at 0.09 W/(m K).", "By the fitted force constants, the lowest optical mode at Γ is 39 cm⁻¹, moving the atoms mostly along c, with 69% of its kinetic energy on Bi and 25% on Ba (13% on Ba1 and 12% on Ba2); and the lowest mode of the waves that double the cell, at q = (0, 0, 1/2), is 21 cm⁻¹, moving the atoms mostly along a, with 41% of its kinetic energy on Bi, 38% on Ba (30% on Ba2) and 14% on Zn. Under 40 cm⁻¹ the fit can be off by tens of cm⁻¹, and can hide a weak instability. A mode can be low because its atoms are heavy, so these shares needn't show which atom is held most loosely.", "At 600 K its phonons are strongly damped. Heat then also shifts their frequencies, which is left out, and can change the value by a third or more.", "A separate calculation of its harmonic spectrum, by frozen waves, found no imaginary mode at its own wavevectors."]}, "run_times": {"this_property": ["Drawing of randomly displaced supercells: 1 s on 4 vCPUs (AMD EPYC).", "r²SCAN+rVV10 single point, 146 runs: from 6 s (40 atoms, 4 k-points) to 28 s (50 atoms, 9 k-points) on 16 vCPUs (AMD EPYC), summing to 33 min.", "r²SCAN DFPT permittivity and Born charges with their ground state (10 atoms, 120 k-points, further k-points of its own for the field's response): 2.6 min on 16 vCPUs (AMD EPYC).", "phono3py and FourPhonon, phonon Boltzmann transport with three-phonon scattering and randomly sampled four-phonon processes, after a fit of force constants to given forces (10 atoms, 945 three-phonon q-points): 5.6 min on 16 vCPUs (AMD EPYC).", "Together these used 11 vCPU-hours."]}}